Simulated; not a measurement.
{"subject": "A step of wet etching: the Si–O bond of Si(CH₂SiH₃)(OH)₂–OSiH₃, attacked in water by water, with 3 further water molecules", "context": "The cluster is a free molecule that stands for one site of a low-k film or a silane's monolayer, with no lattice to hold it. The etchant is met in rinses and every aqueous bath. Clusters and etchants are crossed systematically, so this needn't be a workable etch, and one step's rate isn't a film's etch rate.", "cluster_smiles": "O[Si:1](O)(C[SiH3])[O:2][SiH3]", "etchant_smiles": "[OH2:3]", "numbered_atoms": "1 is the centre, 2 leaves it, and 3 or an atom like it attacks. Protons on N, O, S and halogens are free to move, so the names are of the starting forms.", "total_charge": 0, "method": {"search": "A learned potential (OrbMol-v2), with a correction for the solvent that we fitted to DFT, searched at random for the complexes, intermediates and saddles, with protons passing directly or by way of the other molecules. It kept only paths on which the named etchant breaks the named bond, though a water may bind the centre too, and which leave the cluster's other bonds whole. So an attack by another of the molecules, on another bond or on a capping group may be faster. Most of that search ran on a quicker network that we taught to copy the potential, which then refined the lowest. All structures are closed shells, so no path by way of radicals, or of the solid's own electrons and holes, was searched.", "structures_and_vibrations": "B3LYP-D4 in PySCF, in a C-PCM continuum of water with SMD's radii (but at least 2 Å for metals), then converged the lowest candidates, followed each saddle downhill to both its ends by relaxations in short steps, and gave the vibrations, by differences of its forces. Its basis is def2-SVP on H to F, and def2-TZVP on heavier atoms without the main groups' f functions, with diffuse functions on N, chalcogens and halogens. Every structure, vibration and energy here is from DFT or beyond. ", "energies": "Final energies are single points by PySCF, in the def2-TZVPD basis with density fitting, in SMD's continuum of water at 25 °C, with SMD18's radii for Br and I and at least 2 Å for each metal. Elements past Kr have def2's scalar-relativistic core potentials, and there is no other relativity, no spin–orbit coupling and no counterpoise correction. The second continuum is C-PCM, with 1.2 times the van der Waals radii (1.32 Å for H, and at least 2.4 Å for metals) and no surface tensions. The values in a vacuum are on the same structures. There most ions with two or more negative charges don't bind their last electrons, which only the basis holds in. CCSD(T) is a composite estimate of its basis limit in a vacuum, with ωB97M-V's solvation energy added: Hartree–Fock in quadruple zeta, MP2's correlation extrapolated from triple and quadruple zeta (both by PySCF), and Psi4's DLPNO-CCSD(T) less its local MP2 in triple zeta, with its normal cut-offs, but for a tight one on pairs and looser ones on triples. The bases are jun-cc-pV(n+d)Z for H, B to F and Al to Cl, cc-pwCVnZ for the d block, and aug-cc-pwCVnZ less its highest diffuse shell for the heavier p block, with core potentials from Cu on. The d block's outer cores and the heavier p block's d shells are correlated, and other cores are frozen. On 14 small reactions of ours, the local approximation was 0.014 eV (0.6% of their mean size) from canonical CCSD(T) on average, and at most 0.04 eV (3%), and bound every complex a little too weakly.", "charges_and_bond_orders": "Charges, Wiberg's bond orders (both in intrinsic atomic orbitals) and frontier levels are ωB97M-V's in SMD. Atoms are numbered by their lines in that point's own structure, and angles are in degrees.", "free_energies": "A free energy adds to each method's energy the zero-point and thermal terms of a rigid rotor and harmonic oscillator, with Grimme's free-rotor entropy for soft modes, at 1 mol/L. Each state is the lowest arrangement that was found for it, with no symmetry number or entropy of conformers, so values are for one bond. Changes of conformer and of hydrogen bonds, the moves of protons away from an intermediate's centre or within the reactants' and products' complexes, and a metal's uptake of water are all taken to be fast.", "barriers_and_rates": "The barrier is the largest rise in free energy along the path, from the separate reactants, their complex, or any intermediate that is reached before that rise's top. B3LYP-D4, with estimated thermal terms, judges which minima off the path are so reached. But where such a minimum seemed deep enough to raise the barrier, and its way in lay within about 30 kJ/mol of that top, ωB97M-V at 25 °C settles it for all methods. Every method's barrier is along the path that is lowest by ωB97M-V, which needn't be its own lowest. Rates are Eyring's, with no tunnelling or recrossing. The continuum is that of pure water at 25 °C at every temperature, which is a rough stand-in for a hot or concentrated bath, and its own entropy is counted in the energy. Bringing molecules together costs a gas's entropy here, so a barrier from the separate reactants probably grows too fast with temperature, by roughly 15 kJ/mol in 100 K, and these rates give no reliable activation energy."}, "known_errors": "These calculations missed their check against measurements, in every method. On 31 measured rates of molecules in water, ωB97M-V's barriers are 13 kJ/mol (17%) off on average, which is over a hundredfold in rate. It orders 49 of 53 clearly different pairs of molecules' rates rightly, but its differences are about as far off as the measured ones are large. Against 19 etch rates of Si, Ge and their compounds, each taken as one site's barrier, it's 27 kJ/mol (30%) off, and orders only 16 of 21 clear pairs rightly, so it doesn't predict selectivities. Its 22 activation energies are 30 kJ/mol (51%) too low on average. No molecule tested an oxidation, fluoride's attack on Si, or any bond of Si or Ge but Si–O, and nothing tested HfO₂, ZrO₂, a low-k film or any III–V compound but AlN. For Si–O bonds, ωB97M-V's barriers are 13 kJ/mol (19%) too high on average for four methylsiloxanes with H₃O⁺ and OH⁻, but 30 (30%) too low against six etch rates of silica. In our own tests, three new searches in place of the one, with an earlier and less thorough way of following them up, moved 102 barriers by 4 kJ/mol (6%) on average, 13 of them by over 10, and by at most 26. Converging and vibrating the structures again in a triple-zeta basis on every atom moved 21 smaller cases' barriers by 1.2 kJ/mol (1.4%) on average, and by at most 4. The forces leave out the grid's response. Adding it, on a finer grid, moved 34 structures' free energies by 0.3 kJ/mol on average (0.4% of a typical barrier), and by at most 3.", "separate_reactants": {"about": "The zero of every level is the cluster alone at 1 mol/L, and the etchant together with its waters at 13.8 mol/L, which is pure water's 55.3 shared among such clusters, each in the continuum.", "cluster": {"centre": "Si2", "centre's_charge": 1.86, "centre's_neighbours": [{"atoms": "Si2–O6", "group": "O(Si), which leaves", "length_ang": 1.63, "bond_order": 0.72, "charge": -1.02, "hydrogen_bonds_accepted": 0}, {"atoms": "Si2–O1", "group": "OH", "length_ang": 1.647, "bond_order": 0.75, "charge": -0.91, "hydrogen_bonds_accepted": 0, "angle_from_the_leaving_atom": 110}, {"atoms": "Si2–O3", "group": "OH", "length_ang": 1.649, "bond_order": 0.75, "charge": -0.91, "hydrogen_bonds_accepted": 0, "angle_from_the_leaving_atom": 103}, {"atoms": "Si2–C4", "group": "CH₂(Si)", "length_ang": 1.844, "bond_order": 0.77, "charge": -1.15, "angle_from_the_leaving_atom": 112}], "highest_filled_eV": -10.76, "lowest_empty_eV": 0.75}, "etchant_with_its_waters": {"molecules": "4 H₂O", "highest_filled_eV": -11.552}}, "mechanism": "associative: the centre takes a new group, and the bond breaks afterwards", "lowest_path_found": [{"point": "the reactants' complex", "molecules": "Si₃CH₁₀O₃ + 4 H₂O", "free_energy_at_25_C_kJ_per_mol": {"ωB97M-V": 13.1, "PBE0-D3(BJ)": 8.4, "r²SCAN-D4": 7.0, "LC-ωPBE-D3(BJ)": 14.3, "ωB97M-V in C-PCM": 12.1}, "energy_without_thermal_terms_by_ωB97M-V_kJ_per_mol": -38.9, "centre": "Si2", "centre's_charge": 1.83, "centre's_neighbours": [{"atoms": "Si2–O6", "group": "O(Si), which leaves", "length_ang": 1.639, "bond_order": 0.71, "charge": -1.02, "hydrogen_bonds_accepted": 0}, {"atoms": "Si2–O1", "group": "OH", "length_ang": 1.638, "bond_order": 0.78, "charge": -0.93, "hydrogen_bonds_accepted": 0, "angle_from_the_leaving_atom": 111}, {"atoms": "Si2–O3", "group": "OH", "length_ang": 1.65, "bond_order": 0.74, "charge": -0.9, "hydrogen_bonds_accepted": 1, "angle_from_the_leaving_atom": 105}, {"atoms": "Si2–C4", "group": "CH₂(Si)", "length_ang": 1.846, "bond_order": 0.78, "charge": -1.13, "angle_from_the_leaving_atom": 108}]}, {"point": "saddle 1", "what": "Between the two ends of its descents, Si2–O8 forms, H28 moves from O11 to O10 and H29 moves from O8 to O11.", "unstable_mode_per_cm": "680i", "that_mode_mostly_changes": ["O11–H28", "O10–H28"], "free_energy_at_25_C_kJ_per_mol": {"ωB97M-V": 100.2, "PBE0-D3(BJ)": 92.1, "r²SCAN-D4": 81.7, "LC-ωPBE-D3(BJ)": 98.3, "ωB97M-V in C-PCM": 106.1}, "energy_without_thermal_terms_by_ωB97M-V_kJ_per_mol": 38.2, "note": "By ωB97M-V, with the thermal terms, it lies under a neighbouring minimum, and so is no barrier from that side.", "centre": "Si2", "centre's_charge": 1.76, "centre's_neighbours": [{"atoms": "Si2–O6", "group": "O(Si), which leaves", "length_ang": 1.766, "bond_order": 0.54, "charge": -1.04, "hydrogen_bonds_accepted": 0}, {"atoms": "Si2–O1", "group": "OH", "length_ang": 1.709, "bond_order": 0.65, "charge": -0.87, "hydrogen_bonds_accepted": 1, "angle_from_the_leaving_atom": 89}, {"atoms": "Si2–O3", "group": "OH", "length_ang": 1.714, "bond_order": 0.66, "charge": -0.87, "hydrogen_bonds_accepted": 1, "angle_from_the_leaving_atom": 90}, {"atoms": "Si2–C4", "group": "CH₂(Si)", "length_ang": 1.884, "bond_order": 0.74, "charge": -1.1, "angle_from_the_leaving_atom": 93}, {"atoms": "Si2–O8", "group": "OH", "length_ang": 1.835, "bond_order": 0.49, "charge": -0.87, "hydrogen_bonds_accepted": 1, "angle_from_the_leaving_atom": 174}], "other_changing_bonds": [{"atoms": "O8–H29", "length_ang": 1.466, "bond_order": 0.23}, {"atoms": "O10–H28", "length_ang": 1.209, "bond_order": 0.42}, {"atoms": "O11–H28", "length_ang": 1.214, "bond_order": 0.42}, {"atoms": "O11–H29", "length_ang": 1.053, "bond_order": 0.61}]}, {"point": "intermediate 1", "what": "an adduct", "molecules": "Si₃CH₁₁O₄⁻ + H₃O⁺ + 2 H₂O", "free_energy_at_25_C_kJ_per_mol": {"ωB97M-V": 102.1, "PBE0-D3(BJ)": 96.1, "r²SCAN-D4": 87.5, "LC-ωPBE-D3(BJ)": 102.1, "ωB97M-V in C-PCM": 108.2}, "energy_without_thermal_terms_by_ωB97M-V_kJ_per_mol": 34.2, "centre": "Si2", "centre's_charge": 1.76, "centre's_neighbours": [{"atoms": "Si2–O6", "group": "O(Si), which leaves", "length_ang": 1.772, "bond_order": 0.54, "charge": -1.04, "hydrogen_bonds_accepted": 0}, {"atoms": "Si2–O1", "group": "OH", "length_ang": 1.712, "bond_order": 0.65, "charge": -0.87, "hydrogen_bonds_accepted": 1, "angle_from_the_leaving_atom": 89}, {"atoms": "Si2–O3", "group": "OH", "length_ang": 1.807, "bond_order": 0.52, "charge": -0.9, "hydrogen_bonds_accepted": 1, "angle_from_the_leaving_atom": 174}, {"atoms": "Si2–C4", "group": "CH₂(Si)", "length_ang": 1.886, "bond_order": 0.74, "charge": -1.1, "angle_from_the_leaving_atom": 93}, {"atoms": "Si2–O11", "group": "OH", "length_ang": 1.728, "bond_order": 0.63, "charge": -0.85, "hydrogen_bonds_accepted": 1, "angle_from_the_leaving_atom": 89}]}, {"point": "saddle 2", "what": "Between the two ends of its descents, Si2–O6 breaks and H26 moves from O10 to O6.", "unstable_mode_per_cm": "224i", "that_mode_mostly_changes": ["O6–H26", "O10–H26"], "free_energy_at_25_C_kJ_per_mol": {"ωB97M-V": 96.0, "PBE0-D3(BJ)": 93.2, "r²SCAN-D4": 86.6, "LC-ωPBE-D3(BJ)": 95.3, "ωB97M-V in C-PCM": 103.6}, "energy_without_thermal_terms_by_ωB97M-V_kJ_per_mol": 42.1, "note": "By ωB97M-V, with the thermal terms, it lies under a neighbouring minimum, and so is no barrier from that side.", "centre": "Si2", "centre's_charge": 1.77, "centre's_neighbours": [{"atoms": "Si2–O6", "group": "O(Si), which leaves", "length_ang": 1.896, "bond_order": 0.41, "charge": -0.95, "hydrogen_bonds_accepted": 1}, {"atoms": "Si2–O1", "group": "OH", "length_ang": 1.701, "bond_order": 0.67, "charge": -0.87, "hydrogen_bonds_accepted": 1, "angle_from_the_leaving_atom": 86}, {"atoms": "Si2–O3", "group": "OH", "length_ang": 1.764, "bond_order": 0.59, "charge": -0.96, "hydrogen_bonds_accepted": 0, "angle_from_the_leaving_atom": 173}, {"atoms": "Si2–C4", "group": "CH₂(Si)", "length_ang": 1.882, "bond_order": 0.73, "charge": -1.11, "angle_from_the_leaving_atom": 90}, {"atoms": "Si2–O8", "group": "OH", "length_ang": 1.694, "bond_order": 0.68, "charge": -0.89, "hydrogen_bonds_accepted": 0, "angle_from_the_leaving_atom": 84}], "other_changing_bonds": [{"atoms": "O6–H26", "length_ang": 1.314, "bond_order": 0.32}, {"atoms": "O10–H26", "length_ang": 1.125, "bond_order": 0.51}]}, {"point": "the products' complex", "molecules": "Si₂CH₈O₃ + SiH₄O + 3 H₂O", "free_energy_at_25_C_kJ_per_mol": {"ωB97M-V": 27.9, "PBE0-D3(BJ)": 21.9, "r²SCAN-D4": 20.7, "LC-ωPBE-D3(BJ)": 29.5, "ωB97M-V in C-PCM": 29.9}, "energy_without_thermal_terms_by_ωB97M-V_kJ_per_mol": -24.4, "centre": "Si2", "centre's_charge": 1.83, "centre's_neighbours": [{"atoms": "Si2–O6", "group": "OH(Si), which leaves", "length_ang": 3.674, "bond_order": 0, "charge": -0.91, "hydrogen_bonds_accepted": 1}, {"atoms": "Si2–O1", "group": "OH", "length_ang": 1.635, "bond_order": 0.79, "charge": -0.93, "hydrogen_bonds_accepted": 0}, {"atoms": "Si2–O3", "group": "OH", "length_ang": 1.669, "bond_order": 0.69, "charge": -0.88, "hydrogen_bonds_accepted": 1}, {"atoms": "Si2–C4", "group": "CH₂(Si)", "length_ang": 1.847, "bond_order": 0.79, "charge": -1.13}, {"atoms": "Si2–O9", "group": "OH", "length_ang": 1.64, "bond_order": 0.77, "charge": -0.94, "hydrogen_bonds_accepted": 0}]}], "barrier": {"at_25_C_kJ_per_mol": {"ωB97M-V": 102.1, "PBE0-D3(BJ)": 96.1, "r²SCAN-D4": 87.5, "LC-ωPBE-D3(BJ)": 102.1, "ωB97M-V in C-PCM": 108.2}, "range_over_the_methods_kJ_per_mol": 20.7, "that_range_as_percent_of_ωB97M-V's_barrier": 20, "by_ωB97M-V_it_runs": "from the separate reactants to intermediate 1", "its_parts_by_ωB97M-V_kJ_per_mol": {"energy_in_a_vacuum": 24.3, "the_continuum": 10.0, "zero_point_energy": 15.0, "thermal_enthalpy": -6.2, "minus_T_times_entropy": 59.1}, "the_same_rise_by_the_structures'_B3LYP-D4_kJ_per_mol": 107.8}, "rates": [{"celsius": 25, "barrier_by_ωB97M-V_kJ_per_mol": 102.1, "log10_of_the_rate_per_second_in_pure_water": {"ωB97M-V": -5.1, "PBE0-D3(BJ)": -4.0, "r²SCAN-D4": -2.5, "LC-ωPBE-D3(BJ)": -5.1, "ωB97M-V in C-PCM": -6.2}}, {"celsius": 80, "barrier_by_ωB97M-V_kJ_per_mol": 113.1, "log10_of_the_rate_per_second_in_pure_water": {"ωB97M-V": -3.9, "PBE0-D3(BJ)": -3.0, "r²SCAN-D4": -1.7, "LC-ωPBE-D3(BJ)": -3.9, "ωB97M-V in C-PCM": -4.8}}, {"celsius": 160, "barrier_by_ωB97M-V_kJ_per_mol": 129.4, "log10_of_the_rate_per_second_in_pure_water": {"ωB97M-V": -2.6, "PBE0-D3(BJ)": -1.9, "r²SCAN-D4": -0.9, "LC-ωPBE-D3(BJ)": -2.7, "ωB97M-V in C-PCM": -3.4}}], "net_reaction": {"about": "That bond's reaction with the neutral reagent, between separate molecules in the continuum with no explicit water, each at 1 mol/L but for water, which is pure. Against eight measured equilibria, ωB97M-V's net reactions are 28 kJ/mol (109%) too favourable for the four in which HF replaces a borate's OH, and 6 (47%) off on average for the rest.", "smiles": "O + O[Si](O)(C[SiH3])O[SiH3] >> O[SiH3] + O[Si](O)(O)C[SiH3]", "free_energy_at_25_C_kJ_per_mol": {"ωB97M-V": 6.5, "PBE0-D3(BJ)": 7.8, "r²SCAN-D4": 5.8, "LC-ωPBE-D3(BJ)": 9.8, "CCSD(T)": 8.6, "ωB97M-V in C-PCM": 6.5}, "energy_without_thermal_terms_by_ωB97M-V_kJ_per_mol": 21.8}, "other_saddles_or_held_points": {"about": "These are the structures' own B3LYP-D4 energies, with no thermal terms, above the reactants' complex. None is on the paths above.", "list": [{"between": ["the reactants' complex", "an adduct"], "is_a_saddle": true, "energy_kJ_per_mol": 60.7, "changing_bonds_ang": ["Si–O 2.31"]}, {"between": ["the reactants' complex", "the products' complex"], "is_a_saddle": true, "energy_kJ_per_mol": 117.7, "changing_bonds_ang": ["Si–O 1.86", "O–H 1.55", "O–H 1.02", "O–H 1.24", "O–H 1.18", "O–H 1.03", "O–H 1.57"]}, {"between": ["the products' complex", "an adduct"], "is_a_saddle": true, "energy_kJ_per_mol": 133.3, "changing_bonds_ang": ["Si–O 2.62"]}]}, "starts_in_the_search": 9454, "series": ["Si(OH)₂R–OSiH₃, in which what changes is the group R on the centre", "Si(CH₂SiH₃)(OH)₂–OSiH₃ with each etchant"], "structures_ang": {"the separate cluster": ["O -1.014 1.375 -1.493", "Si -0.791 0.873 0.060", "O -1.756 1.722 1.092", "C -1.087 -0.947 0.074", "Si -0.085 -1.966 -1.141", "O 0.716 1.238 0.562", "Si 2.195 0.814 1.136", "H -0.946 2.319 -1.699", "H -2.714 1.701 0.945", "H -0.874 -1.316 1.093", "H -2.158 -1.138 -0.118", "H 1.363 -1.646 -1.023", "H -0.506 -1.691 -2.538", "H -0.257 -3.418 -0.878", "H 2.598 1.795 2.171", "H 2.138 -0.544 1.731", "H 3.178 0.829 0.027"], "the reactants' complex": ["O 0.446 1.454 0.240", "Si -0.811 0.422 0.438", "O -1.262 -0.217 -1.014", "C -2.183 1.314 1.292", "Si -1.806 2.039 2.979", "O -0.385 -0.868 1.354", "Si 0.777 -1.769 2.083", "O 2.461 -1.771 -1.658", "O 2.038 0.879 -1.874", "O -0.111 -2.679 -1.488", "O -0.358 1.012 -3.214", "H 1.099 1.281 -0.485", "H -1.027 0.284 -1.844", "H -3.027 0.610 1.408", "H -2.535 2.130 0.636", "H -0.744 3.074 2.891", "H -3.018 2.675 3.560", "H -1.346 0.985 3.920", "H 2.081 -1.594 1.395", "H 0.914 -1.350 3.499", "H 0.376 -3.194 2.029", "H 1.544 -2.144 -1.598", "H 2.864 -1.964 -0.798", "H 0.566 1.068 -2.871", "H 2.268 -0.089 -1.810", "H -0.605 -1.836 -1.347", "H -0.440 -3.030 -2.329", "H 2.865 1.347 -2.064", "H -0.644 1.931 -3.329"], "saddle 1": ["O 0.761 -0.467 0.609", "Si -0.129 0.596 -0.391", "O -1.727 0.153 -0.826", "C 0.556 2.263 -0.941", "Si 2.303 2.577 -0.365", "O 0.497 -0.247 -1.810", "Si 1.579 -1.405 -2.156", "O -0.803 1.308 1.161", "O -0.396 -2.960 0.925", "O -2.699 -1.629 0.912", "O -2.205 -0.094 2.706", "H 0.737 -0.214 1.544", "H -1.733 -0.267 -1.700", "H 0.563 2.318 -2.042", "H -0.060 3.098 -0.565", "H 2.404 2.535 1.119", "H 3.249 1.567 -0.908", "H 2.790 3.916 -0.799", "H 1.151 -2.750 -1.676", "H 1.729 -1.489 -3.634", "H 2.926 -1.138 -1.583", "H -1.279 2.139 1.022", "H -0.207 -3.521 0.157", "H -1.644 -0.499 3.388", "H 0.114 -2.129 0.766", "H -2.461 -0.987 0.178", "H -1.929 -2.272 0.907", "H -2.500 -0.933 1.880", "H -1.586 0.528 2.124"], "intermediate 1": ["O -0.651 0.824 0.357", "Si -0.057 -0.694 -0.164", "O -0.436 -0.159 -1.847", "C -1.144 -2.230 -0.296", "Si -2.896 -1.945 0.277", "O 0.394 -1.057 1.511", "Si 0.234 -0.384 2.977", "O 0.789 1.835 -3.031", "O 2.549 1.528 -1.239", "O 1.340 2.698 0.712", "O 1.610 -0.786 -0.606", "H -1.110 1.301 -0.351", "H -0.404 -0.883 -2.488", "H -1.204 -2.596 -1.335", "H -0.728 -3.040 0.325", "H -2.949 -1.556 1.711", "H -3.557 -0.866 -0.505", "H -3.729 -3.171 0.122", "H 1.011 0.881 3.118", "H 0.753 -1.336 3.998", "H -1.178 -0.076 3.331", "H 2.271 0.563 -1.012", "H 1.913 1.769 -2.025", "H 2.196 2.070 -0.444", "H 0.268 2.647 -2.934", "H 1.755 2.618 1.585", "H 0.587 2.055 0.719", "H 2.137 -1.109 0.142", "H 0.237 1.099 -2.609"], "saddle 2": ["O -2.101 -0.556 0.209", "Si -1.262 0.520 -0.806", "O -2.785 1.329 -1.178", "C -0.380 2.012 -0.071", "Si 0.778 2.859 -1.264", "O 0.267 -0.546 -0.458", "Si 0.956 -1.606 -1.522", "O -0.958 0.113 -2.422", "O 2.696 -2.618 2.170", "O 1.073 -0.558 1.842", "O -1.316 -0.982 2.769", "H -3.044 -0.336 0.240", "H -2.690 2.161 -1.661", "H -1.113 2.761 0.270", "H 0.221 1.717 0.803", "H 1.430 4.046 -0.642", "H 1.861 1.951 -1.723", "H 0.052 3.343 -2.470", "H 1.674 -0.939 -2.633", "H -0.011 -2.590 -2.067", "H 1.967 -2.365 -0.734", "H 2.760 -3.060 1.307", "H -1.674 0.361 -3.022", "H 2.342 -3.296 2.769", "H -1.683 -0.275 3.322", "H 0.735 -0.550 0.770", "H 1.674 -1.351 1.991", "H -1.683 -0.824 1.859", "H 0.215 -0.721 2.354"], "the products' complex": ["O -0.862 -1.993 -0.203", "Si -0.822 -0.798 0.911", "O 0.799 -0.481 1.153", "C -1.658 -1.383 2.450", "Si -1.816 -0.147 3.851", "O -0.174 1.993 -1.389", "Si 1.215 2.758 -0.914", "O 2.712 -1.022 -0.772", "O -1.567 0.580 0.425", "O 0.701 -1.726 -2.416", "O -0.165 0.566 -3.601", "H -0.334 -1.920 -1.039", "H 1.036 0.278 1.708", "H -1.108 -2.264 2.824", "H -2.673 -1.730 2.188", "H -2.300 -0.812 5.089", "H -2.775 0.933 3.502", "H -0.503 0.483 4.152", "H 1.312 4.110 -1.520", "H 1.152 2.883 0.560", "H 2.413 1.974 -1.307", "H 3.126 -0.184 -1.031", "H -0.189 1.487 -2.258", "H -1.110 1.125 -0.266", "H 2.092 -0.784 -0.043", "H 0.893 -2.527 -2.928", "H 1.535 -1.504 -1.921", "H 0.127 -0.317 -3.258", "H -1.059 0.424 -3.949"]}, "run_times": ["search by a learned potential (OrbMol-v2) plus a model of solvation (29 atoms): 536 s on 32 vCPUs (Intel Xeon).", "convergence of saddles, with the descents to their ends, by B3LYP-D4 in C-PCM water, in PySCF, 10 runs (29 atoms): 118 to 1,324 s each on 8 vCPUs (AMD EPYC, Intel Xeon).", "relaxation of the lowest candidates by B3LYP-D4 in C-PCM water, in PySCF, 4 runs (17 to 29 atoms): 210 to 613 s each on 8 vCPUs (AMD EPYC, Intel Xeon).", "vibrations by B3LYP-D4 in C-PCM water, in PySCF, 5 runs (29 atoms): 521 to 681 s each on 32 vCPUs (AMD EPYC).", "def2-TZVPD single points in PySCF, in four functionals in SMD water, and in ωB97M-V also in C-PCM and a vacuum, 14 runs (3 to 29 atoms): 18 to 1,427 s each on 4 vCPUs (AMD EPYC).", "search by a learned potential (OrbMol-v2) plus a model of solvation, 3 runs (12 to 17 atoms): 36 to 287 s each on 16 vCPUs (AMD EPYC).", "vibrations by B3LYP-D4 in C-PCM water, in PySCF (17 atoms): 221 s on 16 vCPUs (Intel Xeon).", "relaxation of the lowest candidates by B3LYP-D4 in C-PCM water, in PySCF, 4 runs (3 to 14 atoms): 17 to 429 s each on 4 vCPUs (AMD EPYC).", "vibrations by B3LYP-D4 in C-PCM water, in PySCF, 4 runs (3 to 14 atoms): 7 to 440 s each on 4 vCPUs (AMD EPYC, Intel Xeon).", "search by a learned potential (OrbMol-v2) plus a model of solvation, 2 runs (3 to 6 atoms): 10 to 18 s each on 4 vCPUs (AMD EPYC)."]}